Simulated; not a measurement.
{"property": "adsorption energy", "adsorbate": "CO", "adsorbate_name": "carbon monoxide", "adsorbate_formula": "CO", "surface": "bare amorphous Al₂O₃", "series": ["Adsorption of CO on bare Al₂O₃, changing its form and face", "Adsorption of CO on amorphous Al₂O₃, changing how the surface is ended"], "definition": "The energy of the slab with one adsorbate, less those of the relaxed clean slab and the free adsorbate, so that a negative one means binding. It has no zero-point, thermal or spin–orbit term.", "method": "Plane-wave PAW DFT, with a dipole correction and Gaussian smearing of 0.01 eV, extrapolated to none. r²SCAN+rVV10 relaxed the slabs at a cutoff of 570 eV with the Γ point. rev-vdW-DF2, RPBE-D3, HSE06-D3 and ωB97M-V are self-consistent single points on those structures, at 510 eV (570 for ωB97M-V). D3 is the dftd3 library's, with zero damping for RPBE and Becke–Johnson damping for HSE06. The free adsorbate is in a box, at Γ. The DFT code's cutoffs are the middle of a smooth edge, and its single points have its search for lower electronic states. The slab's runs have no spin, and that with the adsorbate was tested for a magnetic state.", "slab": "The slab was cut from a glass that the learned potential PET-MAD-S 1.6 quenched from the melt, and that r²SCAN+rVV10 relaxed to zero stress. Its lower part is held, and carries three split water molecules. That potential placed the water, and annealed the slab, and r²SCAN+rVV10 then chose among several forms. Its cell has 36 Al, 57 O and 6 H, and one adsorbate on one side, which is 0.90 per nm².", "search": "The learned potential PET-MAD with D3 proposed poses from 80 starts and 24 further moves. DFT took a few steps in 10 trials, and went on to relax 4. The search was for the whole molecule, and didn't look for its reactions, whose products may lie much lower. Starts were put in contact, so a barrier may lie between the gas and a structure here.", "known_errors": "Against 25 measured energies of small molecules on bare MgO, TiO₂ and ZnO, r²SCAN+rVV10 passed our check. It missed them by 0.12 eV on average (20% of their mean), always binding too strongly, and changes between like cases by 0.08 eV (23%). The other methods' errors in the energies were 9% in rev-vdW-DF2, 17% in RPBE-D3, 24% in HSE06-D3 and 19% in ωB97M-V. None of those faces was a glass, so this case counts as unchecked. In 76 adsorptions of molecules on silicon and, less often, its oxide and nitride, mostly weak ones, the mean differences from our values corrected to CCSD(T) were 8% (0.05 eV) for r²SCAN+rVV10, 10% for rev-vdW-DF2, 12% for ωB97M-V, 15% for RPBE-D3 and 17% for HSE06-D3. In 70 random cases, two searches that were at least as thorough as this one differed by over 0.05 eV in five (by up to 1.2 eV, or about 50%), and in a sixth only one of them found a minimum with the molecule whole. So a lower structure is missed in a few per cent or more. In 25 cases, 1.3 to 2 times the area moved the energy by 0.02 eV on average (1%), and 0.19 at most. In 27 cases on nine crystalline faces, a slab half as thick again moved it by 0.01 eV on average (1%) and 0.08 at most, but on rutile TiO₂(110) the thickness moved it by up to 0.3 eV (12%). ", "notes": ["This is one patch of 1.1 nm² of one glass, whose sites differ from each other and from other patches'."], "log10_of_the_desorption_rate_per_s": {"about": "Only an estimate, which takes the binding energy for the barrier. Its prefactor of 1e15 per second is assumed, and could be off by two or three powers of ten. Each 0.1 eV of error in the energy is about another, and r²SCAN+rVV10 mostly binds too strongly, so the true rate is probably higher, and may lie outside the range. A reaction may come first.", "150 °C": {"r²SCAN+rVV10": 7, "range_over_the_functionals": [7, 9]}, "300 °C": {"r²SCAN+rVV10": 9, "range_over_the_functionals": [9, 11]}}, "in_r²SCAN+rVV10": {"geometry": {"about": "A bond here is a distance within 0.4 Å of the sum of two covalent radii, or 0.3 Å with H.", "binding": "Its C is bonded to 1 Al of the surface.", "bonds_to_the_surface": {"adsorbate C to surface Al (which had bonds to 3 O)": {"ang": [2.14], "bond_index_ICOBI": [0.45]}}, "height_of_its_lowest_C_over_the_outermost_O_ang": 1.64, "its_most_changed_bonds_free_and_adsorbed_ang": {"C–O": [[1.126, 1.122]]}, "largest_move_in_the_slab_but_for_H_ang": {"Al": 0.24}, "shortest_distance_to_its_periodic_images_ang": 10.24}, "parts_of_the_energy_eV": {"straining_the_slab": 0.12, "straining_the_adsorbate": 0.0, "joining_the_two_in_those_shapes": -0.78}, "rVV10's_term_within_the_whole_eV": -0.08, "bader_charges_e": {"net_on_the_adsorbate's_atoms": -0.06, "at_its_closest_bonds_before_and_after": {"adsorbate C": [1.21, 1.08], "surface Al (which had bonds to 3 O)": [2.54, 2.56]}}, "dipole_of_the_free_adsorbate_debye": 0.18, "shift_of_the_vacuum_level_on_adsorption_eV": -0.53, "vibrations": {"about": "Harmonic and unscaled. The slab is fixed but for atoms bonded to the adsorbate (unless 6.5 or more times as heavy as their partner), so some modes are partly the slab's. The zero-point change is with all of it fixed. The adsorbed list has only modes with over 12% of their kinetic energy on the adsorbate. Modes against the surface are rough, and those under 100 cm⁻¹ aren't listed.", "free_per_cm": [2196], "adsorbed_per_cm": [2227, 356, 339, 270, 182], "change_of_zero_point_energy_on_adsorption_eV": 0.06}, "other_relaxed_structures": [{"binding": "No atom of it is within bonding distance of the surface, and it has no ordinary hydrogen bond.", "energy_from_the_same_zero_eV": -0.28}], "structure": {"about": "In Å, from the slab's nearest atom, with z along the outward normal.", "cell_ang": [[10.363, 0.0, 0.0], [-0.074, 10.699, 0.0], [0.0, 0.0, 27.0]], "adsorbate": ["C 0.23 -0.88 1.94", "O 0.05 -1.40 2.92"], "nearest_atoms_of_the_slab": ["Al 0.00 0.00 0.00", "O -1.66 -0.11 0.30", "O 0.65 -1.33 -0.99", "O 1.13 1.23 -0.24", "O -1.72 -2.67 -0.37", "Al -2.70 -1.18 -0.66", "Al 2.33 -1.53 -1.42", "Al -0.54 -2.27 -1.92", "O 3.47 -0.21 -0.90", "O 2.89 -3.05 -0.94"]}}, "orbital_levels_from_the_vacuum_eV": {"about": "A thin slab's edges differ from a thick crystal's, and may be those of either face. An empty level within 1.2 eV of the vacuum is left out.", "r²SCAN+rVV10": {"clean_slab_over_the_whole_zone": {"highest_filled": -7.2, "lowest_empty": -2.87}, "free_adsorbate": {"highest_filled": -9.43, "lowest_empty": -1.61}, "with_the_adsorbate_on_the_mesh": {"highest_filled": -6.72, "lowest_empty": -2.98, "shares_of_those_on_the_adsorbate": [0.01, 0.9]}}, "HSE06": {"clean_slab_over_the_whole_zone": {"highest_filled": -8.03, "lowest_empty": -2.64}, "free_adsorbate": {"highest_filled": -10.32}, "with_the_adsorbate_on_the_mesh": {"highest_filled": -7.49, "lowest_empty": -2.44, "shares_of_those_on_the_adsorbate": [0.03, 0.89]}}}, "runs_below": "They are those on the slab with its adsorbate, and any that ran out of memory. The references' had like inputs, and are left out with their warnings. The first steps were stopped after six on purpose, which the DFT code can call a failure.", "run_times": ["search for poses with the learned potential PET-MAD-S 1.6.0 and D3 (101 atoms): 599 s on 16 vCPUs (Intel Xeon).", "r²SCAN+rVV10 first steps from several poses in the DFT code, 3 runs (101 atoms): 71 to 462 s each on 8 vCPUs (AMD EPYC, Intel Xeon).", "r²SCAN+rVV10 relaxation, 4 runs (101 atoms): 35 to 178 s each on 8 vCPUs (AMD EPYC, Intel Xeon).", "r²SCAN+rVV10 forces at displaced structures, for vibrations, in the DFT code (101 atoms): 317 s on 8 vCPUs (AMD EPYC).", "r²SCAN+rVV10 single point, 2 runs (101 atoms): 153 to 450 s each on 8 vCPUs (Intel Xeon).", "rev-vdW-DF2 and RPBE single points (101 atoms): 64 s on 8 vCPUs (Intel Xeon).", "HSE06 single point (101 atoms): 272 s on 8 vCPUs (Intel Xeon).", "ωB97M-V single point (101 atoms): 416 s on 8 vCPUs (AMD EPYC)."]}